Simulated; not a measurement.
{"formula": "Cu2MnO5", "space_group": "C2/m", "property": "altermagnetism and spin splitting", "method": {"name": "r²SCAN+U (U = 3 eV on Cu and 1.7 eV on Mn)", "program": "dft", "known_error": "Its classing of a given order agreed with a second analysis for all 137 antiferromagnets in our tests, so it is as sure as the calculated order and structure."}, "notes": ["The remaining notes are on the crystal's structure and ground state.", "In our tests on ten oxides and oxychlorides of divalent Cu, the gap in r²SCAN with a U missed measured ones by 0.4 eV on average, and was from 1.0 too narrow to 0.4 too wide.", "r²SCAN+U can choose the wrong magnetic order, or give one to a crystal that really has none.", "Where Cu is beyond divalent, the gap and the moments can be false: r²SCAN with a U gave both to LaCuO₃, whose films are paramagnetic metals (Wang et al., arXiv:2504.07369, 2025)."], "structure": {"cell": {"a": 9.431, "b": 6.394, "c": 8.128, "beta": 123.41}, "sites": [["Cu", "4e", 0.25, 0.25, 0], ["Cu", "4i", 0.0609, 0, 0.2064], ["Mn", "4i", 0.3821, 0, 0.6854], ["O", "4i", 0.1593, 0, 0.0338], ["O", "4i", 0.2804, 0, 0.446], ["O", "4i", 0.2692, 0, 0.7766], ["O", "8j", 0.0115, 0.2913, 0.7753]], "relaxed_in": "r²SCAN+U (U = 3 eV on Cu and 1.7 eV on Mn)", "starting_structure": "a calculated one from the Open Quantum Materials Database"}, "values": {"is_altermagnet": false, "largest_spin_moment_within_a_sphere_μB": 0.84}, "ground_state": {"method": "r²SCAN+U", "program": "dft", "energy_above_hull_meV_per_atom": 192, "magnetic_order": "antiferromagnetic"}, "notes_on_the_results": {"notes": ["In the calculated order, spins are parallel out to 3.20 Å, and opposed in all of the Cu2–Mn pairs at 3.28 Å and in none at 3.37 Å. An element's sites are numbered as they come in the structure. The real crystal's pattern can be another.", "It isn't an altermagnet, since a translation takes one spin's atoms to the other's, which makes the two spins' bands the same at every k-point. None of the orders that were searched is one."]}}